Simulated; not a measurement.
{"formula": "TlIrP2S7", "space_group": "C2", "property": "effective masses", "method": {"name": "r²SCAN without spin–orbit coupling or phonons, as the bare bands' conductivity masses, averaged over each edge's carriers at 300 K", "program": "The DFT code and BoltzTraP2 26.3.1"}, "notes": ["A carrier's mass is the harmonic mean over directions.", "The distance to the next band is the least at one k-point, among the states within 0.1 eV of the edge.", "Spin–orbit coupling on its heavy atoms can change the masses markedly.", "Coordinates of k are in the reciprocal axes of the conventional cell.", "The remaining notes are on the crystal's structure and ground state.", "The gap in r²SCAN is typically 20 to 30% too narrow, by our tests.", "With spin–orbit coupling a gap in r²SCAN is usually too narrow, so it needn't be nearer the real one than the gap without."], "caution": "Some of these results are doubtful; see the notes after them.", "values": {"electron_mass_mₑ": 1.5, "electron_masses_by_direction_mₑ": {"at 4° from a": 1.1, "along b": 1.4, "at 4° from the normal to the ab plane": 2.2}, "electron_density_of_states_mass_mₑ": 2.2, "effective_density_of_conduction_states_at_300_K_per_cm3": 8.2e+19, "conduction_bottom_at": "near k = (0.9, 0, −0.39)", "distance_to_the_next_conduction_band_eV": 0.1, "hole_mass_mₑ": 3.4, "hole_masses_by_direction_mₑ": {"at 4° from a": 1.8, "along b": 5.8, "at 4° from the normal to the ab plane": 6.8}, "hole_density_of_states_mass_mₑ": 6.8, "effective_density_of_valence_states_at_300_K_per_cm3": 4.4e+20, "valence_top_at": "near k = (0.38, 0, 0.09)", "distance_to_the_next_valence_band_eV": 0.11}, "structure": {"cell": {"a": 8.72, "b": 9.6, "c": 6.3, "beta": 96.8}, "sites": [["Tl", "2a", 0, 0, 0], ["Ir", "2b", 0, 0.6033, 0.5], ["P", "4c", 0.2032, 0.2649, 0.5784], ["S", "2b", 0, 0.1406, 0.5], ["S", "4c", 0.1523, 0.4426, 0.725], ["S", "4c", 0.1657, 0.6315, 0.225], ["S", "4c", 0.1687, 0.7758, 0.6726]], "relaxed_in": "r²SCAN", "starting_structure": "a calculated one from the Open Quantum Materials Database"}, "ground_state": {"method": "r²SCAN", "program": "dft", "energy_above_hull_meV_per_atom": 46, "magnetic_order": "none"}, "notes_on_the_results": {"on_the_method": {"known_error": "We have no test on bands as narrow as its holes', whose masses depend strongly on the functional, and whose real carriers often hop as small polarons."}}, "run_times": {"this_property": ["r²SCAN single point with band energies, 5 runs (11 atoms, 36 k-points): from 6 s (bands at 72 k-points) to 39 s (bands at 320 k-points) on 16 vCPUs, summing to 2.1 min.", "r²SCAN single point with band energies (11 atoms, 36 k-points, bands at 2 k-points): 11 s on 4 vCPUs (Intel Xeon).", "BoltzTraP2, band interpolation and Boltzmann transport (11 atoms, 5 bands, 583 irreducible k-points): 7 s on 4 vCPUs (AMD EPYC).", "Together these used 36 vCPU-minutes."]}}